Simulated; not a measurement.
{"formula": "Mn3Nb6O11", "space_group": "P-3m1", "property": "Bader charges", "method": {"name": "r²SCAN+U (U = 1.7 eV on Mn), with Bader's analysis of the density", "program": "our DFT code", "known_error": "In our tests on over 100 crystals, our DFT code's and VASP's mean charges of an element differed by 0.01 e in the median, and by about 0.3 e at most, in perchlorates, where our DFT code's match a calculation with all the electrons."}, "notes": ["Sites are numbered by element in the order of the structure's list, and are given only where an element's atoms differ by 0.05 e or more.", "A Bader charge is not an oxidation state: in a salt it's usually smaller, and in an alloy it also counts how the atoms share the space.", "Our own script averages the atoms' charges, and gives any maximum of the density on a bond between two like atoms of a non-metal or metalloid to those atoms.", "The remaining notes are on the crystal's structure and ground state.", "In our tests on oxides of divalent Mn or Ni, the gap in r²SCAN with a U was mostly too narrow, by up to 1.8 eV.", "r²SCAN+U can choose the wrong magnetic order, or give one to a crystal that really has none."], "caution": "The crystal's structure or ground state is in some doubt; see the notes after the results.", "structure": {"cell": {"a": 6.086, "c": 7.646}, "sites": [["Mn", "1a", 0, 0, 0], ["Mn", "2d", "1/3", "2/3", 0.0697], ["Nb", "6i", 0.1543, 0.8457, 0.6486], ["O", "2d", "1/3", "2/3", 0.8029], ["O", "3f", 0.5, 0, 0.5], ["O", "6i", 0.1566, 0.8434, 0.1841]], "relaxed_in": "r²SCAN+U (U = 1.7 eV on Mn)", "starting_structure": "a calculated one from the Materials Project"}, "values": {"mean_charges_e": {"Mn": 1.51, "Nb": 1.7, "O": -1.34}, "charges_of_unlike_sites_e": {"O1": -1.37, "O2": -1.31, "O3": -1.34}, "mean_basin_volumes_Å3": {"Mn": 11.4, "Nb": 11.9, "O": 12.7}}, "ground_state": {"method": "r²SCAN+U", "program": "our DFT code", "energy_above_hull_meV_per_atom": 0, "magnetic_order": "antiferromagnetic", "kind_of_order_is_decided_in_this_method": false}, "notes_on_the_results": {"notes": ["The remaining notes are on the crystal's structure and ground state.", "The lowest calculated mixture of competing phases rests on the fitted energy of Mn, with which that metal's compounds are usually off by 0.1 eV for each of its atoms, and seldom by over 0.3. Alloys and other metal-rich compounds of Mn are left out in r²SCAN+U, and one of them might lower the mixture.", "The magnetic order is undecided, since the lowest states are too close to rank with confidence.", "The gap depends on the order: in r²SCAN+U and on the same k-points, another state, with a net moment of 5.0 μB per formula unit, has a gap that is 0.11 eV narrower."]}, "run_times": {"this_property": ["Our DFT code, r²SCAN+U single point with Bader charges (40 atoms, 72 k-points, spin-polarised): 27 s on 16 vCPUs (AMD EPYC)."]}}